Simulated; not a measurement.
{"formula": "K5PaS5", "space_group": "C2/m", "property": "spin–orbit splittings at the band edges", "method": {"name": "r²SCAN with spin–orbit coupling", "program": "dft", "known_error": "In our tests on 11 semiconductors with no atom heavier than tellurium, r²SCAN's split-off energies were typically 5% under the measured ones (in Carrier and Wei, arXiv:cond-mat/0403409), while its gaps are usually too narrow, and its spin splittings have had only one test against measurement (Sakano et al., arXiv:1205.3005)."}, "notes": ["The bands, and so the gap, were made self-consistent with spin–orbit coupling, with no atom moved.", "The crystal has an inversion, which with time reversal keeps every level twofold, so no band's spins are split.", "Coordinates of k are in the reciprocal axes of the conventional cell.", "The remaining notes are on the crystal's structure and ground state.", "Few compounds of Pa have been made, so a missing competing phase is likelier than usual.", "The gap in r²SCAN+rVV10 is typically 20 to 30% too narrow, by our tests.", "With spin–orbit coupling a gap in r²SCAN+rVV10 is usually too narrow, so it needn't be nearer the real one than the gap without."], "values": {"r²SCAN_gap_without_the_coupling_eV": 2.2, "r²SCAN_gap_with_the_coupling_eV": 1.99, "valence_top_at": "zone-boundary point k = (1, 0, −0.5)", "conduction_bottom_at": "zone-boundary point k = (0.5, 0.5, −0.5)", "valence_spin_splitting_meV": 0, "valence_spin_splitting_coefficient_α_eV_Å": 0, "conduction_spin_splitting_meV": 0, "conduction_spin_splitting_coefficient_α_eV_Å": 0}, "structure": {"cell": {"a": 14.383, "b": 5.861, "c": 8.523, "beta": 109.24}, "sites": [["K", "2a", 0, 0, 0], ["K", "4i", 0.3027, 0, 0.1834], ["K", "4i", 0.3243, 0, 0.6538], ["Pa", "2c", 0, 0, 0.5], ["S", "2d", 0, 0.5, 0.5], ["S", "4i", 0.133, 0, 0.3533], ["S", "4i", 0.1408, 0, 0.7934]], "relaxed_in": "r²SCAN+rVV10", "starting_structure": "a calculated one from the Alexandria database"}, "ground_state": {"method": "r²SCAN+rVV10", "program": "dft", "energy_above_hull_meV_per_atom": 40, "magnetic_order": "none"}, "notes_on_the_results": {"notes": ["Without the coupling, neither edge is a threefold level that lies clear of the other bands, so no split-off energy is given."]}, "run_times": {"this_property": ["r²SCAN single point, 2 runs (11 atoms): 7 s (36 k-points) and 12 s (135 k-points) on 4 vCPUs (AMD EPYC).", "r²SCAN single point with band energies (11 atoms, 36 k-points, bands at 87 k-points): 13 s on 16 vCPUs (Intel Xeon).", "r²SCAN single point with band energies, 2 runs (11 atoms, 36 k-points): 7 s (bands at 10 k-points) and 10 s (bands at 39 k-points) on 4 vCPUs (AMD EPYC).", "r²SCAN+SOC single point with band energies (11 atoms, 36 k-points, with a search for the band edges over many further k-points): 7 s on 16 vCPUs (AMD EPYC).", "Together these used 7.7 vCPU-minutes."]}}